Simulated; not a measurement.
{"formula": "TiF3", "space_group": "C2/c", "property": "band gap and magnetic moments under pressure", "method": {"name": "r²SCAN+U (U = 1.4 eV on Ti), from cells of slightly less and more volume with the shape and atoms relaxed, at 0 K", "program": "dft", "known_error": "In our tests of r²SCAN on nine mostly stiff crystals without moments, the gap's dE/d ln V was on average 1.0 eV from the measured one and its dE/dP 7 meV per GPa, though a soft crystal's error per GPa can be many times that, and those tests say nothing of a magnet's slopes."}, "notes": ["The remaining notes are on the crystal's structure and ground state.", "In our tests on five chlorides and bromides, the gap in r²SCAN with a U was up to 1.5 eV too narrow. We have tested no fluoride, whose gap may be several eV too narrow.", "r²SCAN+U can choose the wrong magnetic order, or give one to a crystal that really has none.", "A U can give moments to a compound with one d electron that really has none, as it does the metal SrVO₃, and VO₂, whose ions really pair.", "With a U, an order of the d orbitals can distort a crystal far more than it really does."], "caution": "Some of these results are doubtful; see the notes after them.", "structure": {"cell": {"a": 8.957, "b": 5.312, "c": 5.487, "beta": 122.1}, "sites": [["Ti", "4c", 0.25, 0.25, 0], ["F", "4e", 0, 0.6457, 0.25], ["F", "8f", 0.2007, 0.051, 0.2444]], "relaxed_in": "r²SCAN+U (U = 1.4 eV on Ti)", "starting_structure": "a measured one from the Crystallography Open Database"}, "values": {"gap_slope_with_pressure_meV_per_GPa": 88.5, "gap_slope_with_log_volume_eV": -0.96, "least_direct_gap_slope_with_log_volume_eV": -2.06, "log_moment_slope_with_log_volume": 0.06, "hydrostatic_bulk_modulus_GPa": 10.8}, "ground_state": {"method": "r²SCAN+U", "program": "dft", "energy_above_hull_meV_per_atom": 0, "band_gap_eV": 1.46, "magnetic_order": "ferromagnetic"}, "notes_on_the_results": {"notes": ["With 2% less and more volume (steps of 0.02 in ln V), and the shape and atoms relaxed, in the same magnetic order, the pressure changes by +0.24 and −0.19 GPa, which is a bulk modulus of 10.8 GPa. Each 1% of volume changes a by 0.65%, b by 0.49% and c by 0.11%, and the angles too.", "The r²SCAN+U gap changes by +17 meV when squeezed and by −21 meV when stretched, so dE/d ln V is −0.96 eV and dE/dP is 88.5 meV per GPa.", "The least direct gap changes by +41 meV when squeezed and by −41 meV when stretched, so its dE/d ln V is −2.06 eV and its dE/dP is 190.3 meV per GPa.", "The integral of the spin density's size, which is 0.26 μB per atom, changes by −0.09% when squeezed and by +0.13% when stretched, so d ln m/d ln V is 0.06. The net moment doesn't change.", "A slope of under 1 eV in the volume is within the method's error, so even its sign is unsure.", "The remaining notes are on the crystal's structure and ground state.", "The crystal's relaxation began in space group R-3c with 8 atoms in the primitive cell, and didn't keep that symmetry."]}, "run_times": {"this_property": ["r²SCAN+U relaxation in a fixed cell, 11 runs (8 atoms, 7×7×7 k-mesh, spin-polarised): from 18 s (1 step) to 78 s (7 steps) on 16 vCPUs (AMD EPYC), summing to 8.7 min.", "r²SCAN+U single point with band energies, 3 runs (8 atoms, 7×7×7 k-mesh, spin-polarised): from 13 s (bands at 158 k-points) to 17 s (bands at 157 k-points) on 16 vCPUs (AMD EPYC), summing to 45 s.", "Together these used 2.5 vCPU-hours."]}}